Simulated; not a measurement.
{"formula": "Bi2O2S", "space_group": "Pnnm", "property": "band gap", "method": {"name": "HSE06, without phonons or spin–orbit coupling, but for the values that name the coupling", "program": "dft", "known_error": "In our tests on 56 compounds of Tl, Pb or Bi, HSE06 without spin–orbit coupling missed the measured gap by 0.5 eV on average, and was usually too wide."}, "notes": ["The change that spin–orbit coupling makes to the gap is from HSE06 made self-consistent with it.", "In our tests on 16 gaps under 4 eV, HSE06 with the coupling was 0.2 eV narrower than measured on average, and it can be 1 eV narrower in an ionic crystal.", "Coordinates of k are in the reciprocal axes of the conventional cell."], "structure": {"cell": {"a": 3.92, "b": 11.965, "c": 3.849}, "sites": [["Bi", "4g", 0.1111, 0.3556, 0], ["O", "4g", 0.4232, 0.7486, 0], ["S", "2a", 0, 0, 0]], "relaxed_in": "r²SCAN", "starting_structure": "a calculated one from the Materials Project"}, "values": {"band_gap_eV": 1.58, "gap_type": "indirect", "valence_top_at": "zone-boundary point k = (0.5, 0.5, 0)", "conduction_bottom_at": "Γ", "least_direct_gap_eV": 2.04, "least_direct_gap_at": "Γ", "band_gap_with_spin_orbit_eV": 1.26, "least_direct_gap_with_spin_orbit_eV": 1.72}, "ground_state": {"method": "r²SCAN", "program": "dft", "energy_above_hull_meV_per_atom": 0, "band_gap_eV": 1.23, "band_gap_with_spin_orbit_eV": 0.92, "magnetic_order": "none"}, "run_times": {"this_property": ["HSE06 single point with band energies, 2 runs (10 atoms, bands at 1 k-point): 10 s (18 k-points) and 72 s (96 k-points) on 16 vCPUs.", "HSE06+SOC single point with band energies (10 atoms, 18 k-points, bands at 1 k-point): 1.7 min on 16 vCPUs (Intel Xeon).", "Together these used 49 vCPU-minutes."]}}